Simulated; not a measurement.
{"formula": "RbBO2", "space_group": "R-3c", "property": "band gap", "method": {"name": "HSE06, without phonons or spin–orbit coupling, but for the values that name the coupling", "program": "dft"}, "values": {"band_gap_eV": 5.72, "gap_type": "direct", "valence_top_at": "Γ", "conduction_bottom_at": "Γ", "least_direct_gap_eV": 5.72, "band_gap_with_spin_orbit_eV": 5.72}, "structure": {"cell": {"a": 13.178, "c": 7.719}, "sites": [["Rb", "18e", 0.4388, 0, 0.25], ["B", "18e", 0.1097, 0, 0.25], ["O", "18e", 0.2096, 0, 0.25], ["O", "18e", 0.8952, 0, 0.25]], "relaxed_in": "r²SCAN", "starting_structure": "a measured one from the Crystallography Open Database"}, "ground_state": {"method": "r²SCAN", "program": "dft", "energy_above_hull_meV_per_atom": 0, "band_gap_eV": 4.56, "magnetic_order": "none"}, "notes_on_the_results": {"notes": ["Spin–orbit coupling doesn't change the gap in r²SCAN on this structure, and so is taken not to change HSE06's."], "on_the_method": {"known_error": "In our tests on crystals other than halides to which it gave 4 to 6 eV, HSE06 missed 14 measured band gaps by 0.4 eV on average, nearly always too narrow, and 28 edges of absorption by as much, either way."}}, "run_times": {"this_property": ["HSE06 single point with band energies (24 atoms, 3×3×3 k-mesh, bands at 4 k-points): 32 s on 16 vCPUs (AMD EPYC).", "r²SCAN+SOC single point with band energies (24 atoms, 3×3×3 k-mesh, with a search for the band edges over many further k-points): 12 s on 16 vCPUs (AMD EPYC).", "Together these used 12 vCPU-minutes.", "Of these, the runs added for a study of the band edges with spin–orbit coupling (methods run: r²SCAN+SOC) used 3.2 vCPU-minutes.", "A calculation may also rest on runs that weren't added for it."]}}